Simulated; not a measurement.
{"formula": "Mg2CdO2(SO4)", "space_group": "P-1", "property": "electric field gradients and quadrupole couplings", "method": {"name": "r²SCAN", "program": "dft", "known_error": "In our tests on 74 crystals, 83 quadrupole couplings of various elements lay typically 10% from the measured ones, and within 25% four times in five, though small ones can be far off."}, "notes": ["The gradients are for atoms at rest. Vzz is the tensor's principal value of largest size. A coupling is the size of eQVzz/h, for the isotope's tabulated quadrupole moment Q (Stone, IAEA, INDC(NDS)-0833, 2021). A site's number counts its element's sites in the structure's order.", "The remaining notes are on the crystal's structure and ground state.", "The gap in r²SCAN is typically 20 to 30% too narrow, by our tests."], "caution": "Some of these results are doubtful; see the notes after them.", "structure": {"cell": {"a": 6.454, "b": 6.615, "c": 6.638, "alpha": 75.04, "beta": 61.46, "gamma": 88.6}, "sites": [["Mg", "2i", 0.1699, 0.2163, -0.0001], ["Mg", "2i", 0.3116, 0.6293, 0.5573], ["Cd", "2i", 0.1588, 0.168, 0.5112], ["S", "2i", 0.3074, 0.7157, 0.0375], ["O", "2i", 0.0627, 0.8179, 0.6575], ["O", "2i", 0.1533, 0.8861, 0.033], ["O", "2i", 0.2373, 0.6027, 0.2862], ["O", "2i", 0.2715, 0.5696, 0.919], ["O", "2i", 0.3353, 0.3151, 0.6444], ["O", "2i", 0.4427, 0.189, 0.0925]], "relaxed_in": "r²SCAN", "starting_structure": "a calculated one from the Open Quantum Materials Database"}, "values": {"sites": {"Mg1": {"Vzz_1e21_V_per_m2": -4.32, "asymmetry": 0.12, "Vzz_axis": "towards a neighbouring O", "isotope": "25Mg", "quadrupole_coupling_size_MHz": 20.8, "highest_NQR_line_MHz": 6.21}, "Mg2": {"Vzz_1e21_V_per_m2": -3.41, "asymmetry": 0.46, "Vzz_axis": "towards a neighbouring O", "isotope": "25Mg", "quadrupole_coupling_size_MHz": 16.4, "highest_NQR_line_MHz": 4.73}, "Cd": {"Vzz_1e21_V_per_m2": -20.5, "asymmetry": 0.97}, "S": {"Vzz_1e21_V_per_m2": -0.55, "asymmetry": 0.59, "isotope": "33S", "quadrupole_coupling_size_MHz": 0.919, "highest_NQR_line_MHz": 0.485}, "O1": {"Vzz_1e21_V_per_m2": -2.71, "asymmetry": 0.22, "isotope": "17O", "quadrupole_coupling_size_MHz": 1.67, "highest_NQR_line_MHz": 0.497}, "O2": {"Vzz_1e21_V_per_m2": 13.5, "asymmetry": 0.11, "isotope": "17O", "quadrupole_coupling_size_MHz": 8.36, "highest_NQR_line_MHz": 2.5}, "O3": {"Vzz_1e21_V_per_m2": 13.5, "asymmetry": 0.06, "isotope": "17O", "quadrupole_coupling_size_MHz": 8.35, "highest_NQR_line_MHz": 2.5}, "O4": {"Vzz_1e21_V_per_m2": 13.9, "asymmetry": 0.13, "isotope": "17O", "quadrupole_coupling_size_MHz": 8.59, "highest_NQR_line_MHz": 2.57}, "O5": {"Vzz_1e21_V_per_m2": 3.89, "asymmetry": 0.63, "isotope": "17O", "quadrupole_coupling_size_MHz": 2.41, "highest_NQR_line_MHz": 0.678}, "O6": {"Vzz_1e21_V_per_m2": 13.7, "asymmetry": 0.21, "isotope": "17O", "quadrupole_coupling_size_MHz": 8.48, "highest_NQR_line_MHz": 2.52}}}, "ground_state": {"method": "r²SCAN", "program": "dft", "energy_above_hull_meV_per_atom": 44, "magnetic_order": "none"}, "notes_on_the_results": {"notes": ["Where the asymmetry is near 1, Vzz's sign and axis say little."]}, "run_times": {"this_property": ["r²SCAN single point with electric field gradients (20 atoms, 180 k-points): 17 s on 16 vCPUs (Intel Xeon)."]}}